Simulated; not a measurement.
{"material": "amorphous SiO₂/largely crystalline HfO₂ with an oxide layer of 75% Ca and 25% Na", "family": "dipole layers between amorphous silica and largely crystalline hafnia", "design": {"dopant": "Ca", "codopant": "Na", "share": 25}, "added_cations_1e14_per_cm2": {"Ca": 5.44, "Na": 1.81}, "method": "Learned potentials made this structure. NEP89 quenched the two films, and PET-MAD relaxed them, and then, with every mass set to 25 u, melted the middle of the stack at 5000 K, held it at 3200 K for 4.5 ps, cooled it to 1400 K in 9 ps and then to 100 K, and relaxed it. r²SCAN at 500 eV (PAW, Γ point, dipole correction) then relaxed it for up to 12 steps, towards 0.12 eV/Å. Atoms tagged 0 stayed where the potentials put them, and those tagged 2 moved as one body. The undoped stacks' and crystalline oxides' values were calculated beforehand in the DFT code, with the same PAW files. A threshold shift is the vacuum step of a blank, which is the same stack with a layer of HfO₂, less this stack's.", "check_against_measurements": "This method missed its check: for six elements, differences between mean shifts were 0.32 V off, where 0.25 was allowed and predicting no change gives 0.44. That supports a large change's direction, and not its size. The other quantities are unchecked. No measured shift was compared for Ca. No measured shift was compared for Na.", "limits": "There is no silicon channel, gate metal or fixed charge, and the layer was put at the interface by hand. The potentials have no explicit long-range electrostatics. PET-MAD's energies favour large dipoles more than r²SCAN's do, so it probably exaggerates differences between layers. The slab's free faces can set its gap. The melt's height is fixed by an assumed volume for each oxide, which the added thickness mostly repeats.", "note": "This is one small glass. Its step scatters from glass to glass by 0.6 to 1.2 V, depending on the layer, so only the mean of many is a prediction. A state's shares are as the DFT code divides it among the atoms, and another division would give other shares.", "zero_of_the_shifts": "The blank only adds HfO₂ to HfO₂, which should shift nothing, yet its vacuum step lies 0.26 ± 0.05 V from that of the stack with no layer, for an unknown cause. So the zero of these shifts is unsure by about that much, and those from the blank were mostly more negative than the measured ones.", "threshold_shift_of_all_cells_V": {"mean": -1.138, "standard_error": 0.086, "cells": 128, "mean_from_the_stack_with_no_layer": -0.874}, "r2SCAN": {"vacuum_step_hafnia_less_silica_eV": -0.775, "slab_gap_eV": 4.408, "highest_filled_state_shares": {"O": 0.94, "Si": 0.02, "Hf": 0.01, "Ca": 0.02, "Na": 0.0}, "lowest_empty_state_shares": {"O": 0.62, "Si": 0.16, "Hf": 0.04, "Ca": 0.09, "Na": 0.1}, "threshold_shift_V": -0.141, "largest_force_left_eV_per_angstrom": 0.115, "dopants": {"Ca": {"effective_coordination_number": 5.36, "oxygen_bond_angstrom": 2.373, "share_of_its_oxygens_on_Si": 0.63, "share_of_its_oxygens_on_Hf": 0.56}, "Na": {"effective_coordination_number": 3.62, "oxygen_bond_angstrom": 2.371, "share_of_its_oxygens_on_Si": 0.71, "share_of_its_oxygens_on_Hf": 0.43}}, "Si_O_Si_bridges": 42, "oxygens_on_one_Si": 13, "O_O_bonds": 0}, "structure_from_the_learned_potentials": {"cell_angstrom": [10.5, 10.5, 29.0], "elements": "O O O O O O O O O O Si O O Si O Si O Si Si Si O O Si O Si Si O O O O O O O O O Si Si Si Si O O O O Si Si Si Si O O O O O O Si O Si Si Si O Si Si O O O Si O O O O O O O O O Hf O O Hf O O O O Hf Hf O Hf Hf O O O O O O O Hf Hf Hf O O O Hf O O O O Hf O O O O O Hf Hf O O O O Hf O O O Hf Hf O O Hf Hf O O O Hf O Hf O O Hf Hf O Hf O Hf O O O Ca O O O Ca Ca O Na O O Ca Ca Na O Ca", "tags": "111111010110011001101100110001111110100000001100101011010100010101000000212212122222111121121111122112211112221212222211212122112222211111212211111111111111111", "positions_angstrom": [[9.086, 4.863, 15.834], [5.003, 5.368, 14.603], [9.732, 10.332, 11.162], [1.573, 0.484, 10.064], [10.296, 4.474, 11.052], [0.187, 3.726, 13.708], [4.453, 9.65, 7.028], [9.959, 9.96, 13.674], [8.537, 1.467, 6.579], [8.765, 6.419, 11.54], [3.64, 4.352, 11.398], [7.376, 3.233, 5.266], [0.946, 4.693, 7.268], [4.083, 9.75, 16.435], [5.859, 0.044, 10.837], [6.876, 3.673, 9.189], [5.668, 2.308, 6.791], [6.093, 9.13, 11.741], [1.958, 2.046, 10.423], [7.638, 4.477, 6.307], [7.657, 4.569, 10.265], [6.95, 2.124, 9.678], [7.037, 1.801, 6.051], [3.736, 7.984, 9.087], [0.765, 3.862, 12.236], [0.034, 10.364, 9.777], [4.227, 7.091, 6.68], [0.634, 2.072, 6.859], [2.06, 8.692, 7.161], [8.721, 6.813, 14.137], [4.933, 4.047, 12.323], [4.02, 5.71, 10.544], [7.689, 9.26, 12.215], [1.089, 2.3, 11.789], [7.004, 6.72, 16.257], [10.15, 5.696, 7.292], [7.78, 6.261, 12.895], [1.544, 3.213, 7.597], [5.978, 0.838, 9.438], [6.539, 0.26, 5.674], [0.088, 8.867, 8.993], [5.784, 6.479, 8.656], [7.687, 3.846, 7.805], [4.573, 2.698, 7.917], [5.81, 4.341, 13.654], [4.788, 6.984, 9.831], [0.469, 8.68, 7.411], [9.09, 5.178, 6.166], [5.711, 7.947, 10.706], [5.279, 3.87, 8.832], [6.4, 6.978, 12.884], [10.352, 9.984, 6.636], [3.376, 2.828, 10.78], [8.833, 10.413, 12.585], [9.738, 0.863, 8.766], [8.553, 6.366, 15.767], [5.798, 6.813, 7.049], [9.103, 5.319, 10.339], [4.536, 1.378, 8.873], [9.944, 0.983, 7.166], [3.575, 8.362, 7.498], [7.391, 4.66, 13.26], [6.461, 5.6, 6.22], [3.777, 8.146, 16.524], [6.073, 9.755, 6.891], [5.125, 9.35, 12.988], [9.519, 5.755, 8.785], [6.605, 8.215, 6.739], [3.15, 3.108, 7.256], [6.627, 10.364, 8.306], [1.504, 2.949, 9.185], [10.481, 7.232, 6.894], [4.665, 1.411, 21.916], [4.434, 7.487, 19.025], [1.163, 8.132, 23.306], [1.16, 9.386, 21.723], [8.421, 0.091, 17.876], [6.412, 5.547, 22.206], [4.554, 2.708, 17.555], [1.165, 6.66, 21.918], [6.411, 4.173, 23.676], [8.159, 9.388, 21.723], [9.912, 5.549, 22.206], [4.665, 2.88, 23.308], [6.774, 8.349, 18.926], [1.191, 3.962, 19.562], [9.829, 1.644, 17.928], [8.214, 5.696, 18.401], [8.162, 6.663, 21.916], [5.816, 3.021, 14.637], [1.119, 0.354, 18.092], [1.166, 4.135, 21.726], [2.938, 5.302, 19.895], [6.382, 0.082, 20.063], [2.942, 6.575, 17.922], [1.055, 9.533, 19.572], [2.7, 1.675, 17.523], [2.914, 1.733, 23.734], [2.912, 4.174, 23.684], [9.914, 0.228, 20.102], [8.124, 3.943, 19.525], [9.908, 1.734, 23.733], [2.914, 6.984, 23.734], [6.349, 2.894, 19.682], [2.836, 0.194, 15.938], [6.351, 6.53, 18.297], [1.073, 2.886, 17.75], [6.412, 9.424, 23.681], [8.163, 1.416, 21.908], [4.663, 6.663, 21.914], [2.932, 10.136, 20.118], [9.91, 0.298, 22.207], [4.618, 3.875, 19.531], [6.411, 6.982, 23.733], [9.912, 6.984, 23.732], [4.669, 9.387, 21.721], [4.66, 4.135, 21.725], [2.912, 0.298, 22.206], [1.498, 7.88, 18.493], [10.042, 5.375, 20.119], [1.162, 1.411, 21.923], [4.766, 9.333, 19.633], [4.664, 8.132, 23.306], [9.904, 2.886, 19.664], [2.913, 9.425, 23.675], [8.163, 2.882, 23.302], [4.213, 4.1, 16.036], [8.169, 2.828, 17.8], [8.163, 4.14, 21.72], [6.417, 1.731, 23.731], [8.162, 8.132, 23.307], [9.911, 4.176, 23.677], [6.415, 0.295, 22.205], [1.087, 5.404, 18.053], [10.026, 1.674, 15.911], [10.074, 6.662, 18.488], [8.206, 9.604, 19.596], [9.732, 8.266, 19.585], [1.163, 2.884, 23.31], [5.461, 10.03, 15.637], [2.914, 5.546, 22.211], [9.908, 9.425, 23.678], [2.81, 5.5, 16.198], [2.907, 2.69, 19.507], [5.355, 7.721, 14.681], [9.567, 7.349, 16.605], [4.792, 5.202, 17.799], [2.702, 2.804, 15.704], [8.594, 2.996, 14.641], [1.067, 1.104, 14.468], [6.284, 5.409, 20.031], [10.198, 7.927, 12.679], [2.211, 4.676, 12.156], [4.349, 10.44, 17.952], [0.841, 4.309, 15.926], [6.4, 1.382, 17.964], [9.205, 9.587, 15.877], [8.043, 1.208, 13.136], [5.788, 0.817, 13.788]]}, "structure_after_r2SCAN": {"cell_angstrom": [10.5, 10.5, 29.0], "elements": "O O O O O O O O O O Si O O Si O Si O Si Si Si O O Si O Si Si O O O O O O O O O Si Si Si Si O O O O Si Si Si Si O O O O O O Si O Si Si Si O Si Si O O O Si O O O O O O O O O Hf O O Hf O O O O Hf Hf O Hf Hf O O O O O O O Hf Hf Hf O O O Hf O O O O Hf O O O O O Hf Hf O O O O Hf O O O Hf Hf O O Hf Hf O O O Hf O Hf O O Hf Hf O Hf O Hf O O O Ca O O O Ca Ca O Na O O Ca Ca Na O Ca", "tags": "111111010110011001101100110001111110100000001100101011010100010101000000212212122222111121121111122112211112221212222211212122112222211111212211111111111111111", "positions_angstrom": [[9.092, 5.284, 15.65], [4.965, 5.64, 14.263], [9.704, 10.316, 11.132], [1.56, 0.496, 10.078], [10.265, 4.594, 11.046], [0.198, 3.894, 13.644], [4.453, 9.65, 7.028], [9.993, 10.275, 13.637], [8.537, 1.467, 6.579], [8.73, 6.635, 11.364], [3.665, 4.362, 11.337], [7.376, 3.233, 5.266], [0.946, 4.693, 7.268], [4.083, 10.24, 16.174], [5.893, 0.087, 10.855], [6.876, 3.673, 9.189], [5.668, 2.308, 6.791], [6.094, 9.092, 11.817], [1.943, 2.056, 10.43], [7.638, 4.477, 6.307], [7.64, 4.603, 10.257], [6.96, 2.128, 9.654], [7.037, 1.801, 6.051], [3.736, 7.984, 9.087], [0.764, 3.97, 12.173], [0.029, 10.364, 9.77], [4.227, 7.091, 6.68], [0.634, 2.072, 6.859], [2.06, 8.692, 7.161], [8.752, 7.16, 13.934], [4.992, 4.014, 12.212], [4.068, 5.753, 10.552], [7.624, 9.589, 12.384], [1.047, 2.384, 11.763], [6.965, 7.11, 15.998], [10.15, 5.696, 7.292], [7.792, 6.61, 12.736], [1.544, 3.213, 7.597], [5.978, 0.838, 9.438], [6.539, 0.26, 5.674], [0.088, 8.867, 8.993], [5.784, 6.479, 8.656], [7.687, 3.846, 7.805], [4.573, 2.698, 7.917], [5.843, 4.533, 13.495], [4.817, 7.031, 9.822], [0.469, 8.68, 7.411], [9.09, 5.178, 6.166], [5.739, 8.075, 10.579], [5.279, 3.87, 8.832], [6.467, 7.472, 12.725], [10.352, 9.984, 6.636], [3.371, 2.816, 10.78], [8.853, 10.676, 12.555], [9.738, 0.863, 8.766], [8.536, 6.775, 15.57], [5.798, 6.813, 7.049], [9.061, 5.4, 10.316], [4.536, 1.378, 8.873], [9.944, 0.983, 7.166], [3.575, 8.362, 7.498], [7.347, 5.047, 13.087], [6.461, 5.6, 6.22], [3.738, 8.641, 16.297], [6.073, 9.755, 6.891], [4.958, 9.483, 12.89], [9.519, 5.755, 8.785], [6.605, 8.215, 6.739], [3.15, 3.108, 7.256], [6.627, 10.364, 8.306], [1.504, 2.949, 9.185], [10.481, 7.232, 6.894], [4.644, 1.948, 21.652], [4.417, 7.994, 18.786], [1.142, 8.669, 23.042], [1.139, 9.922, 21.459], [8.363, 0.585, 17.644], [6.39, 6.084, 21.941], [4.524, 3.205, 17.371], [1.144, 7.197, 21.654], [6.39, 4.709, 23.412], [8.138, 9.924, 21.459], [9.891, 6.086, 21.942], [4.643, 3.417, 23.043], [6.744, 8.865, 18.635], [1.171, 4.47, 19.318], [9.818, 2.095, 17.784], [8.198, 6.204, 18.157], [8.141, 7.2, 21.652], [5.965, 3.309, 14.554], [1.122, 0.815, 17.839], [1.144, 4.671, 21.462], [2.919, 5.832, 19.635], [6.357, 0.598, 19.798], [2.924, 7.069, 17.702], [1.041, 10.024, 19.324], [2.688, 2.144, 17.305], [2.893, 2.269, 23.469], [2.891, 4.71, 23.42], [9.891, 0.757, 19.811], [8.11, 4.459, 19.274], [9.886, 2.271, 23.469], [2.893, 7.521, 23.47], [6.339, 3.415, 19.428], [2.835, 0.677, 15.688], [6.329, 7.03, 18.064], [1.052, 3.352, 17.548], [6.391, 9.961, 23.417], [8.142, 1.952, 21.643], [4.641, 7.199, 21.65], [2.916, 10.666, 19.847], [9.889, 0.835, 21.942], [4.602, 4.377, 19.296], [6.39, 7.518, 23.469], [9.891, 7.52, 23.468], [4.647, 9.924, 21.457], [4.638, 4.672, 21.461], [2.891, 0.835, 21.942], [1.478, 8.363, 18.268], [10.029, 5.904, 19.862], [1.14, 1.947, 21.659], [4.75, 9.847, 19.374], [4.643, 8.668, 23.041], [9.885, 3.413, 19.464], [2.892, 9.962, 23.411], [8.141, 3.419, 23.038], [4.185, 4.566, 15.84], [8.18, 3.318, 17.568], [8.141, 4.676, 21.456], [6.396, 2.268, 23.466], [8.14, 8.669, 23.043], [9.89, 4.712, 23.413], [6.394, 0.832, 21.941], [1.072, 5.895, 17.787], [9.993, 2.034, 15.778], [10.074, 7.171, 18.246], [8.166, 10.096, 19.341], [9.71, 8.783, 19.324], [1.141, 3.42, 23.046], [5.469, 10.47, 15.387], [2.892, 6.082, 21.946], [9.886, 9.962, 23.414], [2.827, 6.0, 15.948], [2.882, 3.21, 19.298], [5.214, 8.006, 14.569], [9.511, 7.814, 16.375], [4.784, 5.7, 17.556], [2.7, 3.278, 15.523], [8.552, 3.32, 14.611], [1.006, 1.455, 14.316], [6.271, 5.929, 19.782], [10.31, 8.256, 12.615], [2.236, 4.724, 12.07], [4.339, 10.938, 17.687], [0.844, 4.747, 15.728], [6.391, 1.904, 17.68], [9.136, 10.047, 15.739], [8.152, 1.57, 12.968], [5.868, 1.035, 13.402]]}, "run_times": ["melt and quench of 2 cells with the learned potential PET-MAD, 64 runs (159 atoms): 2,047 to 5,089 s each on 4 vCPUs (AMD EPYC, Intel Xeon).", "r²SCAN relaxation, 128 runs (159 atoms): 94 to 1,174 s each on 16 vCPUs (AMD EPYC, Intel Xeon).", "HSE06 single point, 4 runs (159 atoms): 416 to 817 s each on 16 vCPUs (AMD EPYC, Intel Xeon)."]}